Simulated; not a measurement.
{"formula": "Mg4ZnSe5", "space_group": "R3m", "property": "point defect", "of": {"defect": "V on Mg's site", "site": ["Mg", "3a", 0, 0, 0.4011]}, "method": {"name": "HSE06 supercell at one k-point, with the atoms held where r²SCAN+rVV10 left them after a search in PBEsol, and corrected for its size", "program": "VASP 6.6.1, with our DFT code for the band gap and the permittivities, and pydefect 0.10.1 for the correction", "known_error": "Twelve levels of V to Ni in five semiconductors, none an oxide or halide, lay 0.2 eV too near the valence band on average and up to 0.75."}, "notes": ["Charges from +3 to −1 were calculated, in a supercell of 70 atoms whose images lie 11.0 Å apart. There, at one mean-value k-point, away from Γ, VASP relaxed 30 defect structures with PBEsol, and then, with r²SCAN+rVV10, the best at each charge that the defect held. A relaxation stops, often at its first step in the second functional, once it is predicted to gain under 4 meV more in the first or 8 meV in the second, and that gain is counted. One that runs out of steps may have up to 50 meV left. The size correction (after Kumagai and Oba) uses a static permittivity of 7.0 to 7.3 by axis. Of three sites it is on the one that is lowest at a charge of +3, by 0.06 and 0.27 eV in PBEsol. Its other charges were started only there, and on another site its levels may differ. Of the four sites that Mg has, only three were calculated.", "VASP then ran HSE06 on five of the defect's structures and on the perfect cell, with the atoms held. Those are the states that were stable in r²SCAN or might become so, with any other spin that lay lowest in PBEsol but that neither of the two could hold, and the hybrid hasn't tested any other charge. The valence-band top is the perfect cell's highest level, moved by r²SCAN's step from its k-point to the true top, and the gap of 3.0 eV is HSE06's by our DFT code.", "Where V has a partly filled d or f shell, its levels are less sure, since its structures and spins come from semilocal functionals, and a hybrid too can misplace such a shell.", "Only the nearest neighbours are listed, so longer bonds may be left out.", "The remaining notes are on the crystal's structure and ground state.", "The gap in r²SCAN+rVV10 is typically 20 to 30% too narrow, by our tests."], "caution": "Some of these results are doubtful; see the notes after them.", "structure": {"cell": {"a": 4.146, "c": 50.966}, "sites": [["Mg", "3a", 0, 0, 0], ["Mg", "3a", 0, 0, 0.1979], ["Mg", "3a", 0, 0, 0.4011], ["Mg", "3a", 0, 0, 0.5989], ["Zn", "3a", 0, 0, 0.7994], ["Se", "3a", 0, 0, 0.1475], ["Se", "3a", 0, 0, 0.3508], ["Se", "3a", 0, 0, 0.5486], ["Se", "3a", 0, 0, 0.7514], ["Se", "3a", 0, 0, 0.9497]], "relaxed_in": "r²SCAN+rVV10", "starting_structure": "a calculated one from the Alexandria database"}, "values": {"host_band_gap_eV": 3.05, "stable_charges": [1, 0], "transition_levels": [{"charges": "+1/0", "above_valence_band_eV": 1.64, "below_conduction_band_eV": 1.4}]}, "ground_state": {"method": "r²SCAN+rVV10", "program": "our DFT code", "energy_above_hull_meV_per_atom": 30, "magnetic_order": "none"}, "notes_on_the_results": {"notes": ["As the Fermi level rises through the gap, the defect's charge goes from +1 to 0. (+1/0) lies 1.64 eV above the valence-band top and 1.40 eV below the conduction-band bottom. No negative state was found to be stable in the gap.", "Counting from the valence-band top, the study from r²SCAN+rVV10's energies, in the same gap, has (+2/+1) at 0.04 eV; (+1/0) at 1.82 eV.", "At a charge of +1, with two unpaired electrons and 92% of the atoms' spin on one V, it has 4 Se at 2.46 Å, where Mg had 4 Se at 2.55 Å. At a charge of 0, with three unpaired electrons and 96% of the atoms' spin on one V, it has 4 Se at 2.55 Å, where Mg had 4 Se at 2.55 Å.", "HSE06 often makes so wide a gap too narrow, by a few tenths of an eV or, in the widest, by over 2 eV, so levels may lie further from one edge or both than is given, and one just inside the true gap may be missed."]}, "run_times": {"this_property": ["Our DFT code, r²SCAN single point, 2 runs (10 atoms): 6 s (49 k-points) and 10 s (196 k-points) on 4 vCPUs (AMD EPYC 9R45).", "Our DFT code, r²SCAN single point with band energies, 3 runs (10 atoms): from 6 s (49 k-points, bands at 3 k-points) to 13 s (49 k-points, bands at 28 k-points) on 4 vCPUs, summing to 28 s.", "Our DFT code, HSE06 single point (10 atoms, 49 k-points): 31 s on 16 vCPUs (Intel Xeon).", "Our DFT code, r²SCAN DFPT Γ-point phonons, permittivity and Born charges with their ground state (10 atoms, 100 k-points, further k-points of its own for the field's response): 3.6 min on 4 vCPUs (Intel Xeon).", "pydefect, finite-size charge corrections, 33 runs: 2 to 3 s each on 4 vCPUs, summing to 73 s.", "Its runs, timed or not, include those on the perfect crystal, and the semilocal search for the defect's structures."]}}